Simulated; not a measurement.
{"property": "binding energies and charge levels of a defect pair", "host": "zinc-blende GaAs", "formula": "GaAs", "space_group": "F-43m", "defect": "N on a site of As next to a vacancy of As", "symbol": "N_As–v_As", "method": "The defects' values and the gaps are calculated by DFT, and not measured. The main ones are the hybrid HSE06's, with r²SCAN's beside them where those were obtained. The program is the DFT code, a plane-wave PAW code, at 420 eV, with one mean-value k-point in each supercell. In every functional the cell is held at r²SCAN's lattice, and the host's sites and the distances between them are r²SCAN's. At each charge r²SCAN relaxed many starts in the small cell (sites, bonds made or broken, spins and random moves), and the best of those in the main cell. HSE06 then relaxed the best few at the charges that might be stable, with further starts where a carrier might settle on one atom. In the main cell the lowest states' energies add r²SCAN's change from that k-point to a 2×2×2 mesh. Charged cells have Kumagai and Oba's correction (Phys. Rev. B 89, 195205), by our own code, with the static permittivity. Band edges are the perfect crystal's in the same functional, a hybrid's from a coarse mesh plus r²SCAN's change to a fine one, and they aren't shifted to the measured gap. As a check of the size, r²SCAN's lowest structures were relaxed again in the large cell. There is no spin–orbit coupling, dispersion term or vibrational energy. Each run's spin is collinear and fixed. Open shells with no net spin were tried only on dangling bonds in a covalent crystal, or where some moments had turned over by themselves. Holes on separate anions were mostly tried only with parallel spins, so their net spin is undecided.", "known_error": "Against 60 measured levels of pairs, most of them in Si and none a deep one in an oxide, this method's HSE06 missed by 0.09 eV on average and by at most 0.42, so close levels or spins may be in the wrong order, and 14 of the 60 came out metastable or at or beyond a band's edge. Against 18 measured binding energies HSE06 missed by 0.21 eV on average and by at most 0.74, nearly always binding too strongly. Other functionals' values weren't checked against measurements. Levels in wide-gap oxides and nitrides are probably less sure, since they move with the share of exact exchange. The large cell moved about 95% of r²SCAN's levels and bindings by 0.09 eV or less, though it tends to move a layered host's further. Searching 61 defects again, with three times the random moves, found a lower state in HSE06 for 5 of them, by 0.2 to 0.5 eV, and at 7 of 183 stable charges.", "definitions": "The two parts are nearest neighbours of their kinds of site, and an interstitial lies beside its partner or on an atom beside it. A binding energy is the separate parts' energy less the pair's, so it's positive where they attract. At a fixed charge the parts share it in the cheapest way that their counted states allow, which may leave a hole (h⁺) or an electron (e⁻) to the crystal. At a given Fermi level each has its own stable charge, and electrons come and go at that level. A neutral defect is the lowest of its neutral state and its charged ones with their carriers given to the crystal, at the band's edge or self-trapped. Each charge has the lowest sites, shape and spin that were found for it, so a level may join states on unlike sites. Levels are thermodynamic. Stable charges, structures and unlabelled values are HSE06's. A level at or just beyond an edge is of a localised state, and may lie inside the real gap, above all where HSE06's is too narrow. Another functional's values are for the same charges, from its own valence band, and may lie outside its own gap. They're left out where no such state was obtained in it, or its lowest isn't counted. A state isn't counted if a carrier has over 30% of its weight spread on the far half of the atoms, so shallow, hydrogen-like levels are missing, and such a donor or acceptor shows as charged across the gap. Nor is one in which the host breaks down at an extreme charge, by joining its anions with more holes than the parts bring or by further atoms leaving their sites, though most that have a milder charge's shape do count, as do most pairs with v_O at +2. Such states weren't searched in full. A state's energy is its cell's less the perfect cell's, with its electrons exchanged at the valence band's top and no reservoir for its atoms. Its nearest atoms are in Å from its middle. An atom's moment is the spin in its share of the cell, which can be a neighbour's dangling bond's. A small v is a vacancy.", "notes_with_values_in_HSE06_unless_they_name_another_method": ["Some of these results are doubtful; see the notes after them."], "band_gap_eV": {"HSE06": 1.35, "r2SCAN": 0.96}, "binding_energies": {"at_fixed_charge": [{"reaction": "N_As(0) + v_As(+3) → N_As–v_As(+3)", "binding_eV": {"HSE06": 0.2, "r2SCAN": 0.18, "r2SCAN_in_the_large_cell": 0.16}}, {"reaction": "N_As(0) + v_As(+1) → N_As–v_As(+1)", "binding_eV": {"HSE06": 0.17, "r2SCAN": 0.16, "r2SCAN_in_the_large_cell": 0.16}}, {"reaction": "N_As(0) + v_As(-1) → N_As–v_As(-1)", "binding_eV": {"HSE06": 0.21, "r2SCAN": 0.21, "r2SCAN_in_the_large_cell": 0.22}}], "by_fermi_level_in_HSE06": [{"fermi_level": "the valence band's top", "reaction": "N_As(0) + v_As(+3) → N_As–v_As(+3)", "binding_eV": {"HSE06": 0.2}}, {"fermi_level": "mid-gap", "reaction": "N_As(0) + v_As(+1) → N_As–v_As(+1)", "binding_eV": {"HSE06": 0.17}}, {"fermi_level": "the conduction band's bottom", "reaction": "N_As(0) + v_As(-1) → N_As–v_As(-1)", "binding_eV": {"HSE06": 0.21}}], "between_neutral_defects_in_HSE06": {"binding_eV": {"HSE06": 0.29}, "with_their_carriers_in_the_crystal": []}}, "stable_charges_in_HSE06": [3, 1, -1], "charge_transition_levels": [{"transition": "(+3/+1)", "above_valence_band_eV": {"HSE06": 0.08, "r2SCAN": -0.15, "r2SCAN_in_the_large_cell": -0.15}, "below_conduction_band_in_HSE06_eV": 1.27}, {"transition": "(+1/-1)", "above_valence_band_eV": {"HSE06": 0.76, "r2SCAN": 0.53, "r2SCAN_in_the_large_cell": 0.52}, "below_conduction_band_in_HSE06_eV": 0.59}], "levels_of_metastable_charges_between": [{"transition": "(+3/+2)", "above_valence_band_eV": {"HSE06": 0.29, "r2SCAN": 0.01}, "below_conduction_band_in_HSE06_eV": 1.06}, {"transition": "(+1/0)", "above_valence_band_eV": {"HSE06": 0.83, "r2SCAN": 0.56, "r2SCAN_in_the_large_cell": 0.55}, "below_conduction_band_in_HSE06_eV": 0.52}, {"transition": "(0/-1)", "above_valence_band_eV": {"HSE06": 0.69, "r2SCAN": 0.5, "r2SCAN_in_the_large_cell": 0.48}, "below_conduction_band_in_HSE06_eV": 0.66}], "levels_at_or_just_beyond_an_edge_in_HSE06": [{"transition": "(-1/-3)", "above_valence_band_eV": {"HSE06": 1.37, "r2SCAN": 1.11, "r2SCAN_in_the_large_cell": 1.1}, "below_conduction_band_in_HSE06_eV": -0.02}], "parts_alone": {"N_As": {"stable_charges_in_HSE06": [0], "charge_transition_levels": []}, "v_As": {"stable_charges_in_HSE06": [3, 1, -1], "charge_transition_levels": [{"transition": "(+3/+1)", "above_valence_band_eV": {"HSE06": 0.07, "r2SCAN": -0.16, "r2SCAN_in_the_large_cell": -0.15}, "below_conduction_band_in_HSE06_eV": 1.28}, {"transition": "(+1/-1)", "above_valence_band_eV": {"HSE06": 0.78, "r2SCAN": 0.56, "r2SCAN_in_the_large_cell": 0.55}, "below_conduction_band_in_HSE06_eV": 0.57}], "levels_of_metastable_charges_between": [{"transition": "(+3/+2)", "above_valence_band_eV": {"HSE06": 0.24, "r2SCAN": -0.03, "r2SCAN_in_the_large_cell": -0.03}, "below_conduction_band_in_HSE06_eV": 1.11}, {"transition": "(+1/0)", "above_valence_band_eV": {"HSE06": 0.95, "r2SCAN": 0.68, "r2SCAN_in_the_large_cell": 0.68}, "below_conduction_band_in_HSE06_eV": 0.4}, {"transition": "(0/-1)", "above_valence_band_eV": {"HSE06": 0.61, "r2SCAN": 0.43, "r2SCAN_in_the_large_cell": 0.41}, "below_conduction_band_in_HSE06_eV": 0.74}]}}, "states": [{"method": "HSE06, with r²SCAN's change to the finer mesh in its energy", "charge": 3, "stable_for_fermi_levels_eV": [0.0, 0.08], "net_spin_μB": 0, "structure": "One N lies on a 4-fold site of As, with 4 Ga at 1.95 to 2.12 Å. A 4-fold site of As is empty, 4.12 Å from the N.", "energy_eV": {"HSE06": 9334.681}, "of_which_Kumagai_Oba_correction_eV": 0.438, "nearest_atoms": ["N 1.46 -1.46 0.02", "Ga 0.51 -0.51 1.44", "Ga 2.64 -0.23 -1.17", "Ga 0.23 -2.64 -1.17", "Ga 2.69 -2.69 1.21", "Ga 0.26 3.16 -1.72", "Ga -3.16 -0.26 -1.72", "Ga -3.20 3.20 1.69"]}, {"method": "HSE06, with r²SCAN's change to the finer mesh in its energy", "charge": 2, "stable_for_fermi_levels_eV": null, "net_spin_μB": 1, "structure": "One N lies on a 4-fold site of As, with 4 Ga at 1.96 to 2.11 Å. A 4-fold site of As is empty, 4.10 Å from the N. Its largest moments, in μB, are 0.22 on Ga, 0.22 on Ga and 0.17 on Ga.", "energy_eV": {"HSE06": 9334.969}, "of_which_Kumagai_Oba_correction_eV": 0.118}, {"method": "HSE06, with r²SCAN's change to the finer mesh in its energy", "charge": 1, "stable_for_fermi_levels_eV": [0.08, 0.76], "net_spin_μB": 0, "structure": "One N lies on a 4-fold site of As, with 4 Ga at 1.96 to 2.10 Å. A 4-fold site of As is empty, 4.10 Å from the N.", "energy_eV": {"HSE06": 9334.847}, "of_which_Kumagai_Oba_correction_eV": -0.02, "nearest_atoms": ["N 1.45 -1.45 0.02", "Ga 0.49 -0.48 1.42", "Ga -0.43 2.80 -1.06", "Ga -2.52 2.82 1.00", "Ga 0.22 -2.63 -1.17", "Ga 2.57 -0.18 -1.20", "Ga 2.68 -2.67 1.20", "Ga -3.07 -0.14 -1.63"], "next_state_found": {"method": "HSE06, with r²SCAN's change to the finer mesh in its energy", "higher_by_eV": {"HSE06": 0.09}, "net_spin_μB": 0, "structure": "One N lies on a 4-fold site of As, with 4 Ga at 1.96 to 2.10 Å. A 4-fold site of As is empty, 4.10 Å from the N."}}, {"method": "HSE06, with r²SCAN's change to the finer mesh in its energy", "charge": 0, "stable_for_fermi_levels_eV": null, "net_spin_μB": 1, "structure": "One N lies on a 4-fold site of As, with 4 Ga at 2.03 to 2.07 Å. A 4-fold site of As is empty, 4.14 Å from the N. Of the host's other atoms, these have drawn together: Ga–Ga from 4.01 to 2.90 Å. Its largest moments, in μB, are 0.41 on Ga.", "energy_eV": {"HSE06": 9335.675}, "of_which_Kumagai_Oba_correction_eV": 0}, {"method": "HSE06, with r²SCAN's change to the finer mesh in its energy", "charge": -1, "stable_for_fermi_levels_eV": [0.76, 1.35], "net_spin_μB": 0, "structure": "One N lies on a 4-fold site of As, with 4 Ga at 2.03 to 2.10 Å. A 4-fold site of As is empty, 4.07 Å from the N. Of the host's other atoms, these have drawn together: Ga–Ga from 4.01 to 2.86 Å and Ga–Ga from 4.01 to 2.79 Å.", "energy_eV": {"HSE06": 9336.36}, "of_which_Kumagai_Oba_correction_eV": 0.186, "nearest_atoms": ["N 0.03 1.47 1.41", "Ga 0.95 -2.91 -0.45", "Ga 0.95 0.08 -2.28", "Ga -1.20 2.58 2.59", "Ga 1.23 2.66 0.27", "Ga 1.16 0.18 2.54", "Ga -1.02 -2.95 -2.43", "Ga -0.87 0.30 -0.09"], "next_state_found": {"method": "HSE06, with r²SCAN's change to the finer mesh in its energy", "higher_by_eV": {"HSE06": 0.12}, "net_spin_μB": 0, "structure": "One Ga lies between the sites, with 3 As at 2.59 to 2.97 Å and 2 Ga at 2.71 to 2.79 Å. One N lies on a 4-fold site of As, with 4 Ga at 2.01 to 2.12 Å. A 4-fold site of As is empty, 1.42 Å from the Ga and 4.13 Å from the N. A 4-fold site of Ga is empty, 1.14 Å from the Ga and 4.78 Å from the N. The two empty sites are 2.45 Å apart. Those two atoms are 4.15 Å apart."}}, {"method": "HSE06, with r²SCAN's change to the finer mesh in its energy", "charge": -2, "stable_for_fermi_levels_eV": null, "net_spin_μB": 1, "structure": "One N lies on a 4-fold site of As, with 4 Ga at 2.00 to 2.18 Å. A 4-fold site of As is empty, 4.13 Å from the N. Of the host's other atoms, these have drawn together: Ga–Ga from 4.01 to 2.76 Å. Its largest moments, in μB, are 0.22 on Ga and 0.12 on Ga.", "energy_eV": {"HSE06": 9337.767}, "of_which_Kumagai_Oba_correction_eV": 0.534}, {"method": "HSE06, with r²SCAN's change to the finer mesh in its energy", "charge": -3, "stable_for_fermi_levels_eV": null, "net_spin_μB": 0, "structure": "One N lies on a 4-fold site of As, with 4 Ga at 1.98 to 2.24 Å. A 4-fold site of As is empty, 4.15 Å from the N. Of the host's other atoms, these have drawn together: Ga–Ga from 4.01 to 2.73 Å and Ga–Ga from 4.01 to 2.75 Å.", "energy_eV": {"HSE06": 9339.097}, "of_which_Kumagai_Oba_correction_eV": 1.039}], "search": {"charges_tried": [-5, -4, -3, -2, -1, 0, 1, 2, 3, 4, 5], "r2SCAN_relaxations_in_the_small_cell": 486, "r2SCAN_relaxations_in_the_main_cell": 106, "HSE06_relaxations": 30}, "host_crystal": {"lattice": "relaxed in r²SCAN", "primitive_cell_Å": ["2.8335 -2.8335 0.0000", "-2.8335 0.0000 -2.8333", "2.8335 2.8335 0.0000"], "atoms_Å": ["Ga 0.0000 0.0000 0.0000", "As 1.4167 -1.4167 -1.4167"], "static_permittivity_in_r2SCAN_xx_yy_zz": [13.6, 13.6, 13.6], "supercells": {"small": {"atoms": 64, "nearest_image_Å": 11.3}, "main": {"atoms": 216, "nearest_image_Å": 17.0, "matrix": [[3, 6, 3], [3, 0, 3], [3, 0, -3]], "k_point": [0.23, -0.23, -0.25]}, "large": {"atoms": 440, "nearest_image_Å": 23.7}}}, "notes_on_the_results": {"notes_with_values_in_HSE06_unless_they_name_another_method": ["N_As–v_As(-3) is metastable: in r²SCAN the same atoms are 0.60 eV lower as another defect, which isn't counted and wasn't itself searched. There: One Ga lies on a 4-fold site of As, with 3 Ga at 2.41 to 2.45 Å. One N lies on a 4-fold site of As, with 4 Ga at 2.01 to 2.09 Å. A 4-fold site of Ga is empty, 2.45 Å from the Ga and 4.77 Å from the N. Those two atoms are 3.95 Å apart.", "In r²SCAN, at some Fermi levels, the atoms of N_As–v_As are lower as another defect of charge -3, which isn't counted. There: One Ga lies on a 4-fold site of As, with 3 Ga at 2.41 to 2.45 Å. One N lies on a 4-fold site of As, with 4 Ga at 2.01 to 2.09 Å. A 4-fold site of Ga is empty, 2.45 Å from the Ga and 4.77 Å from the N. Those two atoms are 3.95 Å apart.", "In r²SCAN, at some Fermi levels, the atoms of v_As are lower as another defect of charge -3, which isn't counted. There: One Ga lies on a 4-fold site of As, with 3 Ga at 2.39 to 2.40 Å. A 4-fold site of Ga is empty, 2.54 Å from the Ga."]}, "run_times": ["search of many r²SCAN relaxations, four at a time, in the small cell, 15 runs (63 to 64 atoms): 1,034 to 2,697 s each on 16 vCPUs (AMD EPYC).", "r²SCAN relaxation, in the main cell: 72 s on 32 vCPUs (AMD EPYC).", "r²SCAN relaxation, in the main cell, 107 runs: 7 to 30 s each on one H100.", "HSE06 band edges, in the primitive cell (2 atoms): 15 s on 32 vCPUs (AMD EPYC).", "r²SCAN band edges, in the primitive cell, 2 runs (2 atoms): 6 to 25 s each on 32 vCPUs (AMD EPYC).", "HSE06 relaxation, in the main cell, 31 runs: 16 to 66 s each on one H100.", "r²SCAN single point, in the main cell on 2×2×2 k-points: 273 s on 32 vCPUs (AMD EPYC).", "r²SCAN single point, in the main cell on 2×2×2 k-points, 31 runs: 11 to 20 s each on one H100.", "r²SCAN single point, in the main cell, 13 runs: 5 to 9 s each on one H100.", "r²SCAN relaxation, in the large cell, 7 runs: 14 to 57 s each on one H100."]}